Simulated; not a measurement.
{"formula": "BiMgInCl6", "space_group": "P-31c", "property": "relaxed structure and formation energy", "method": {"name": "r²SCAN+rVV10", "program": "dft"}, "notes": ["A learned potential took the relaxation's first steps, and DFT finished it. No distortion of lower symmetry was looked for, except any that an order of spins or orbitals brings, so the crystal may be unstable against one.", "The values with spin–orbit coupling rest on a further run, with no atom moved. All the others leave it out. In our tests on four compounds of Pb, formation energies lay 0.12 eV per atom below measured enthalpies on average without the coupling, and 0.03 below with it.", "The hull is built from a list of measured and predicted phases of these elements, in the same method. Most of those were relaxed by a learned potential and then loosely by DFT, which in a few left the potential's cell as it was.", "Without spin–orbit coupling, which lowers free atoms of Tl, Pb, Bi and Po, the cohesive energy is too high.", "Through its 6 Cl, Bi shares edges with 3 Mg, and corners with 6 In. Through its 6 Cl, Mg shares edges with 3 Bi, and corners with 6 In. Through its 6 Cl, In shares corners with 6 Bi and 6 Mg.", "The formation energy is relative to rhombohedral Bi, hcp Mg, fcc In and Cl₂ molecules.", "Our list of phases has no other structure of this formula, so none was compared.", "Without spin–orbit coupling, the gap in r²SCAN+rVV10 of a compound of Pb, Bi or Po can be far wider than the real one, as it is in PbTe and Bi₂Te₃.", "With spin–orbit coupling a gap in r²SCAN+rVV10 is usually too narrow, so it needn't be nearer the real one than the gap without."], "values": {"formation_energy_eV_per_atom": -1.49, "energy_above_hull_meV_per_atom": 84, "cohesive_energy_eV_per_atom": 3.14, "band_gap_eV": 3.08, "gap_is_direct": false, "least_direct_gap_eV": 3.2, "density_g_per_cm3": 3.49, "volume_Å3_per_atom": 29.64, "magnetic_order": "none", "formation_energy_with_spin_orbit_eV_per_atom": -1.44, "band_gap_with_spin_orbit_eV": 2.13, "least_direct_gap_with_spin_orbit_eV": 2.14, "dimensions_of_bonding": 3, "is_polar": false, "nearest_neighbours_Å": {"Mg–Cl": 2.51, "Bi–Cl": 2.72, "In–Cl": 3.13}, "neighbours": {"Bi": "6 Cl at 2.72 Å [BiCl₆ octahedron, angles 79 to 97°]", "Mg": "6 Cl at 2.51 Å [MgCl₆ octahedron, angles 87 to 97°]", "In": "6 Cl at 3.13 Å [InCl₆ octahedron]", "Cl": "1 Mg at 2.51 Å, 1 Bi at 2.72 Å and 1 In at 3.13 Å"}, "shortest_distances_of_other_pairs_Å": {"Bi–Mg": 3.93}, "lowest_mixture_of_other_formulas": [{"formula": "InCl3", "space_group": "C2/m", "share_of_atoms": 0.444, "formation_energy_eV_per_atom": -1.461, "structure_is_by_analogy": true}, {"formula": "MgCl2", "space_group": "R-3m", "share_of_atoms": 0.333, "formation_energy_eV_per_atom": -2.229, "structure_is_from": "the Materials Project"}, {"formula": "BiCl3", "space_group": "Cmc2_1", "share_of_atoms": 0.148, "formation_energy_eV_per_atom": -1.23, "structure_is_from": "our own calculations"}, {"formula": "Bi", "share_of_atoms": 0.074}], "energy_above_that_mixture_meV_per_atom": 84}, "structure": {"cell": {"a": 6.814, "c": 13.266}, "sites": [["Bi", "2c", "1/3", "2/3", 0.25], ["Mg", "2d", "2/3", "1/3", 0.25], ["In", "2b", 0, 0, 0], ["Cl", "12i", 0.0231, 0.3834, 0.638]], "relaxed_in": "r²SCAN+rVV10", "before_relaxation": {"source": "a calculated one from the Alexandria database", "space_group": "P-31c", "cell": {"a": 6.892, "c": 13.953}, "sites": [["Bi", "2c", "1/3", "2/3", 0.25], ["Mg", "2d", "2/3", "1/3", 0.25], ["In", "2b", 0, 0, 0], ["Cl", "12i", 0.0221, 0.3813, 0.6433]]}}, "notes_on_the_results": {"notes": ["No moments survive from a start with parallel spins.", "The band gap is indirect, from a point near k = (0.33, 0.33, 0.33) to Γ. The least direct gap lies at Γ. Here k is in the reciprocal axes of the conventional cell."], "on_the_method": {"known_error": "On compounds with a large volume per atom in our tests, it missed measured formation enthalpies by 0.06 eV per atom and volumes by 1.7% on average. Its competing phases and elements may have used any of our builds. Put on one zero, their energies agreed within 0.13 meV per atom in nine of ten, but about one magnetic run in fifty ended in another state."}}, "run_times": {"relaxation_and_ground_state": ["The learned potential PET-MAD, first guess at the structure, which DFT may not use (18 atoms): 16 s on 4 vCPUs (AMD EPYC).", "r²SCAN+rVV10 single point, 2 runs (18 atoms): 17 s (12 k-points) and 32 s (32 k-points, spin-polarised) on 4 vCPUs (Intel Xeon).", "r²SCAN+rVV10 relaxation, 2 runs (18 atoms): 8 s (75 k-points, 2 steps) and 17 s (32 k-points, 7 steps) on 16 vCPUs (Intel Xeon).", "r²SCAN+rVV10 single point with band energies, 2 runs (18 atoms, 32 k-points): 8 s (bands at 10 k-points) and 10 s (bands at 25 k-points) on 16 vCPUs (Intel Xeon).", "r²SCAN+rVV10+SOC single point with band energies, 2 runs (18 atoms, 12 k-points): 12 s (bands at 9 k-points) and 22 s (with a search for the band edges over many further k-points) on 16 vCPUs (Intel Xeon).", "Together these used 25 vCPU-minutes."]}}